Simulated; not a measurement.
{"material": "AlN with Be on 18.8% of the cation sites and compensating vacancies on 6.25% of the N sites, stress-free", "series": ["AlN with 9 X on cation sites and 3 anion vacancies, in a cell of 48 formula units, stress-free: the element X changes", "AlN with 3n Be on cation sites and n anion vacancies, in a cell of 48 formula units, stress-free: the number n changes", "Wurtzites with 9 Be on cation sites and 3 anion vacancies, in a cell of 48 formula units, stress-free: the host changes"], "method": "Plane-wave PAW DFT in our DFT code, with static nuclei, in a neutral periodic cell of 48 formula units, Al39Be9N45. Structures were searched with the learned potential PET-MAD, which also proposed the steps, and relaxed on r²SCAN+rVV10's forces at the k-point (¼, ¼, ¼). Values in r²SCAN, PBEsol and LDA are each relaxed again in that functional, on its own lattice, and HSE06's are single points on the r²SCAN+rVV10 structures. Energies, gaps and charges are taken on four k-points that include Γ, after a search for lower electronic states, which also tries spin in the main method, and in the others if the gap is narrow. A gap is between the last filled and the first empty level there, a defect's included. The smooth cutoff is centred at 570 eV, or 510 eV in HSE06. The cell's size and c/a are free, and it keeps its hexagonal shape. The cations are in one fixed quasi-random arrangement. Coordinations are Hoppe's effective ones, with their weighted bond lengths. The dopants' and vacancies' sites aren't searched again in the reversed state, so it can differ in energy.", "known_errors": ["The checks against measurements give mean differences, for r²SCAN+rVV10 unless another method is named. Our marks were set beforehand. A value's is in brackets, and changes between compositions or stresses have to be within 50% of their size, with 80% going the right way.", "The polarisation, against the remanent one of AlScN, AlBN, AlYN, AlGdN, GaScN and ZnMgO films: 7% off on 15 values (mark 10%); the changes are 37% off; 6 of 6 go the right way. This met our marks.", "The steepest slope of a uniform reversal's energy against its polarisation, in stress-free cells, against alloy films' coercive fields: 4.0 times as large on 9 values (mark 50%). This missed our marks. In clamped AlScN it's 6 times. Films switch by nuclei and moving walls.", "That slope's relative changes, against those of coercive fields: the changes are 39% off; 12 of 14 go the right way. This met our marks.", "Barriers have no measured values. Other dopants weren't checked, nor the effects of vacancies.", "VASP's r²SCAN+rVV10 differs by 1% on 6 barriers (of 228 meV per formula unit on average).", "In undoped crystals, on 24 barriers (of 409 meV per formula unit on average), the differences from the RPA are 3% for r²SCAN+rVV10, 4% for r²SCAN, 8% for PBEsol, 4% for LDA and 2% for HSE06.", "The free path is searched twice, the second time harder, and the lower sound one is kept. ", "Our DFT code warns that the Berry phases' mesh is coarse, but 2×2×4 k-points changed 7 polarisations by 0.2% at most.", "Another quasi-random arrangement of the dopants changed 12 uniform barriers by 4% on average, and 19 meV per formula unit at most."], "starting_state": {"r²SCAN+rVV10": {"a_A": 3.086, "c_A": 4.907, "c_over_a": 1.59, "mean_u": 0.387, "least_and_most_buckling_of_a_column_A": [0.03, 0.77], "volume_per_cation_site_A3": 20.23, "by_element": {"Al": {"coordination": 3.9, "bond_A": 1.878, "bader_charge_e": 2.49}, "Be": {"coordination": 3.1, "bond_A": 1.709, "bader_charge_e": 1.72}, "N": {"coordination": 3.8, "bond_A": 1.841, "bader_charge_e": -2.51}}}, "gap_eV": {"r²SCAN+rVV10": 2.47, "HSE06": 3.33}}, "uniform_reversal": {"by the layered hexagonal structure": {"motion": "Each buckled layer flattens, and buckles the other way.", "no_band_to_a_reversed_state": "In r²SCAN+rVV10 the reversed state had 1 of its 24 columns turn back. It ended with a mean buckling of 0.53 Å the reversed way, 1 column flat, and its atoms 0.13 Å rms sideways from their sites."}}, "run_times": ["one route's r²SCAN+rVV10 relaxations and elastic bands in our DFT code, with starts and steps from PET-MAD (93 atoms): 437 s on 8 vCPUs (AMD EPYC 9755).", "r²SCAN+rVV10 single points in our DFT code, with a search for lower electronic states and Bader charges (93 atoms): 389 s on 8 vCPUs (Intel Xeon Platinum 8488C).", "the phases, bands and saddle relaxed again in r²SCAN, in our DFT code, with steps from PET-MAD (93 atoms): 86 s on 8 vCPUs (AMD EPYC 9755).", "r²SCAN single points in our DFT code, with a search for lower electronic states (93 atoms): 42 s on 8 vCPUs (AMD EPYC 9755).", "the phases, bands and saddle relaxed again in PBEsol, in our DFT code, with steps from PET-MAD (93 atoms): 118 s on 8 vCPUs (Intel Xeon 6975P-C).", "PBEsol single points in our DFT code, with a search for lower electronic states (93 atoms): 29 s on 8 vCPUs (AMD EPYC 9755).", "the phases, bands and saddle relaxed again in LDA, in our DFT code, with steps from PET-MAD (93 atoms): 90 s on 8 vCPUs (AMD EPYC 9755).", "LDA single points in our DFT code, with a search for lower electronic states (93 atoms): 32 s on 8 vCPUs (AMD EPYC 9755).", "HSE06 single points in our DFT code, with a search for lower electronic states (93 atoms): 19 s on one H100."]}